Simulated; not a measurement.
{"formula": "Zn4MnSe5", "space_group": "R3m", "property": "refractive index and optical absorption", "method": {"name": "r²SCAN by independent particles, moved to HSE06's gap, without excitons, local fields, phonons or spin–orbit coupling", "program": "dft", "known_error": "We have no test on magnets, and in our tests on 54 other crystals with direct gaps over 1.2 eV, it missed the refractive index measured below the gap by 3% on average."}, "notes": ["In a magnet one shift for all transitions is crude, and those within an ion's own shell, which colour many such crystals, are missing. Its magnetic order, with its orbitals, has less symmetry than the given structure, and so adds to any difference between polarisations. Domains, or warmth, would average that part out.", "The onsets share the error of HSE06's gap. In our tests on eight chalcogenides of divalent manganese, HSE06 missed the measured gap by 0.3 eV on average, and was about 1 eV too narrow in the one oxide.", "The remaining notes are on the crystal's structure and ground state.", "r²SCAN can choose the wrong magnetic order, or give one to a crystal that really has none."], "caution": "Some of these results are doubtful; see the notes after them.", "values": {"refractive_index_at_long_wavelengths": 2.45, "electronic_permittivity": 5.99, "refractive_index_at_589_nm": 2.61, "refractive_index_at_589_nm_by_polarisation": {"across c": 2.62, "along c": 2.6}, "birefringence_at_long_wavelengths": 0.015, "birefringence_at_589_nm": 0.023, "abbe_number": null, "onset_of_direct_absorption_at_1_per_μm_eV": 2.56, "onset_above_band_gap_eV": 0.08, "onset_of_direct_absorption_at_10_per_μm_eV": 3.48, "direct_absorption_at_589_nm_per_μm": 0, "efficiency_of_an_ideal_solar_cell_0.5_μm_thick_by_direct_absorption_percent": 10.9}, "structure": {"cell": {"a": 4.022, "c": 49.624}, "sites": [["Zn", "3a", 0, 0, 0], ["Zn", "3a", 0, 0, 0.1972], ["Zn", "3a", 0, 0, 0.399], ["Zn", "3a", 0, 0, 0.7981], ["Mn", "3a", 0, 0, 0.5983], ["Se", "3a", 0, 0, 0.1477], ["Se", "3a", 0, 0, 0.3496], ["Se", "3a", 0, 0, 0.5471], ["Se", "3a", 0, 0, 0.7487], ["Se", "3a", 0, 0, 0.9505]], "relaxed_in": "r²SCAN", "starting_structure": "a calculated one from the Alexandria database"}, "ground_state": {"method": "r²SCAN", "program": "dft", "energy_above_hull_meV_per_atom": 6, "magnetic_order": "antiferromagnetic"}, "notes_on_the_results": {"notes": ["Every transition is moved up by 0.63 eV, which makes the least direct gap 2.49 eV, as in HSE06. That is also its band gap.", "The transition across r²SCAN's least direct gap is allowed: its Kane energy 2|p|²/m is 2.07 eV, as a mean over polarisations (2.0 across c and 2.3 along c). Another strong transition lies only 0.06 eV higher, and isn't counted.", "The polarisations' onsets lie close together: their spread, from where one reaches 1 per μm to where all do, is 0.06 eV.", "Up to 9 eV, the mean ε₂, smoothed by 0.1 eV, has peaks of 11 at 6.5 eV and 7.6 at 8.2 eV.", "The mean index rises by 0.2053 from 656 to 486 nm, for an Abbe number of 7.9, which doesn't count, since the crystal absorbs at or near those wavelengths.", "Sunlight (AM1.5G) offers 6.4 mA/cm² above the band gap of 2.49 eV, of which a film 500 nm thick on a mirror, with no reflection at its front, absorbs 5.4. With only the radiative loss of a perfect absorber with that gap, a film's efficiency would be 10.9%.", "The order of its spins splits polarisations that the given structure makes alike, so the spread of the onsets is unsure, and the birefringence may owe something to that order.", "The remaining notes are on the crystal's structure and ground state.", "A non-collinear magnetic order, of which none was calculated, is likely to be lower.", "In its magnetic order, a distortion shifts atoms by up to 0.02 Å, which is averaged out in the structure that is given.", "Without a U, the gap in r²SCAN of a compound with moments on an open d shell can be several times too narrow."]}, "run_times": {"this_property": ["HSE06 single point with band energies (40 atoms, 9 k-points, bands at 2 k-points, spin-polarised): 3.1 min on 32 vCPUs (AMD EPYC).", "r²SCAN single point with independent-particle optics (40 atoms, 128 k-points, 477 bands, k·p interpolation between the k-points, spin-polarised): 8.1 min on 32 vCPUs (AMD EPYC).", "r²SCAN single point with independent-particle optics (40 atoms, 128 k-points, 1 k-point for the optics, 87 empty bands, spin-polarised): 9.6 min on 16 vCPUs (AMD EPYC).", "Together these used 8.5 vCPU-hours."]}}